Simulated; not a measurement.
{"formula": "Na4NpO2(CO3)3", "space_group": "Cc", "property": "Bader charges", "method": {"name": "r²SCAN+U (U = 1 eV on Np), with Bader's analysis of the density", "program": "our DFT code", "known_error": "In our tests on over 100 crystals, our DFT code's and VASP's mean charges of an element differed by 0.01 e in the median, and by about 0.3 e at most, in perchlorates, where our DFT code's match a calculation with all the electrons."}, "notes": ["Sites are numbered by element in the order of the structure's list, and are given only where an element's atoms differ by 0.05 e or more.", "A Bader charge is not an oxidation state: in a salt it's usually smaller, and in an alloy it also counts how the atoms share the space.", "Our own script averages the atoms' charges, and gives any maximum of the density on a bond between two like atoms of a non-metal or metalloid to those atoms.", "The values leave out spin–orbit coupling.", "The remaining notes are on the crystal's structure and ground state.", "The ground state's moments on neptunium are the spins alone, without the orbital moments that spin–orbit coupling brings. The real moments on neptunium, and their order, may be quite different, or they may vanish.", "With spin–orbit coupling a gap in r²SCAN+U is usually too narrow, so it needn't be nearer the real one than the gap without.", "r²SCAN+U can choose the wrong magnetic order, or give one to a crystal that really has none."], "caution": "The crystal's structure or ground state is in some doubt; see the notes after the results.", "values": {"mean_charges_e": {"Na": 0.9, "Np": 2.87, "C": 2.37, "O": -1.23}, "charges_of_unlike_sites_e": {"O1": -0.97, "O2": -1.27, "O3": -1.28, "O4": -1.33, "O5": -1.27, "O6": -1.29, "O7": -1.26, "O8": -1.33, "O9": -1.26, "O10": -1.34, "O11": -0.98}, "mean_basin_volumes_Å3": {"Na": 8.8, "Np": 14.0, "C": 3.1, "O": 16.0}}, "structure": {"cell": {"a": 9.275, "b": 16.032, "c": 6.365, "beta": 92.22}, "sites": [["Na", "4a", 0, 0.0039, 0], ["Na", "4a", 0.0884, 0.2175, 0.793], ["Na", "4a", 0.1324, 0.438, 0.7982], ["Na", "4a", 0.2823, 0.1526, 0.2129], ["Np", "4a", 0.0019, 0.3342, 0.2576], ["C", "4a", 0.2937, 0.0361, 0.7976], ["C", "4a", 0.3011, 0.3726, 0.2206], ["C", "4a", 0.4084, 0.3347, 0.7376], ["O", "4a", 0.0297, 0.3324, 0.5398], ["O", "4a", 0.0403, 0.189, 0.2024], ["O", "4a", 0.1979, 0.4278, 0.1926], ["O", "4a", 0.2009, 0.0206, 0.2952], ["O", "4a", 0.2562, 0.2972, 0.2458], ["O", "4a", 0.2628, 0.1141, 0.8323], ["O", "4a", 0.3221, 0.2741, 0.7804], ["O", "4a", 0.3707, 0.4097, 0.731], ["O", "4a", 0.4289, 0.0225, 0.7632], ["O", "4a", 0.432, 0.3924, 0.2239], ["O", "4a", 0.4739, 0.1636, 0.4755]], "relaxed_in": "r²SCAN+U (U = 1 eV on Np)", "starting_structure": "a guess, made by putting other elements into another crystal's structure, and relaxing or resizing it with learned potentials"}, "ground_state": {"method": "r²SCAN+U", "program": "our DFT code", "energy_above_hull_meV_per_atom": 0, "magnetic_order": "ferromagnetic", "kind_of_order_is_decided_in_this_method": false}, "notes_on_the_results": {"notes": ["The remaining notes are on the crystal's structure and ground state.", "The magnetic order is undecided, since the lowest states are too close to rank with confidence."]}, "run_times": {"this_property": ["Our DFT code, r²SCAN+U single point with Bader charges (38 atoms, 80 k-points, spin-polarised): 3.9 min on 16 vCPUs (Intel Xeon)."]}}